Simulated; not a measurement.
{"series": "recombinative desorption, as the reaction changes (crystal: AlN; face: (11-20); cover of the other sites: none; site: two bonded surface atoms)", "what_changes": "the reaction", "about": "These values are gathered from the members' own records, and the series may have further members that aren't given here. A pair of members is compared in the methods that have both. The methods disagree on it if two put it in opposite orders, each by more than any stated margin, and it's otherwise too close to tell if one is within that margin. Signs are counted likewise. A percentage is null where the mean size is within the margin. Agreement between methods doesn't show that they're right.", "quantities": [{"quantity": "the largest rise on the whole way from the reactants to the products, any desorption included, in eV", "methods_and_checks": ["Plane-wave PAW DFT on slabs in VASP 6.6.1, with no zero-point terms. A learned potential proposed the structures, r²SCAN+rVV10 converged them, and any other method is a single point on those. This sort of step missed our check against measurements. Against 6 measured barriers to the desorption of H₂ from Si, Ge and diamond, and of HCl and HBr from Ge, with zero-point terms added and the lowest of our mechanisms for each, r²SCAN+rVV10 was off by 0.33 eV on average (15% of their mean size), and too high in 4. On the same structures the error was 0.34 eV (15%) in HSE06-D3(BJ), 0.43 eV (19%) in rev-vdW-DF2, 0.49 eV (21%) in RPBE. Of 8 differences over 0.3 eV between those cases, r²SCAN+rVV10 had the right sign in 8, and was off by 0.63 eV (39%) on average. Most of the references rest on desorption peaks with an assumed prefactor, and are uncertain by about 15%. The largest misses, on diamond, are each for one mechanism. These checks, and any counts of repeated searches, are from calculations in our DFT code, another code. On our DFT code's structures for 81 cases, VASP's barriers and energies differed from that code's by a mean 0.016 eV in r²SCAN+rVV10 (1.4% of their mean size), by 0.009 eV or less in HSE06-D3(BJ) and RPBE (under 1%), and by 0.031 eV in rev-vdW-DF2 (3%). In the 38 quickest of 64 cases that were repeated whole, r²SCAN+rVV10's values differed by a median 0.013 eV (1%). But three of those searches ended with another path or site, and had values up to fourfold, or 1.5 eV, apart. RPBE has no dispersion term, so can put a state that dispersion binds, as it does a large adsorbed molecule, far too high. The methods' agreement is therefore also counted without it."], "members": [{"member": "Cl* + H* → HCl(g), at two bonded surface atoms (Al–Cl and N–H)", "note": "No saddle was found. Its own record lists a doubt.", "r²SCAN+rVV10": 2.67, "HSE06-D3(BJ)": 2.71, "rev-vdW-DF2": 2.46, "RPBE": 2.03}, {"member": "C₂H₅* + H* → C₂H₆(g), at two bonded surface atoms (Al–C₂H₅ and N–H)", "r²SCAN+rVV10": 1.53, "HSE06-D3(BJ)": 1.61, "rev-vdW-DF2": 1.51, "RPBE": 1.45}], "agreement": {"margin": 0.03, "all methods but RPBE": {"on_each_member's_sign": {"agree": 2, "disagree": 0}, "on_each_pair's_order": {"agree": 1, "disagree": 0}}, "all methods": {"on_each_member's_sign": {"agree": 2, "disagree": 0}, "on_each_pair's_order": {"agree": 1, "disagree": 0}}, "HSE06-D3(BJ) against r²SCAN+rVV10": {"on_each_member's_sign": {"agree": 2, "disagree": 0}, "on_each_pair's_order": {"agree": 1, "disagree": 0}, "mean_difference": 0.06, "mean_absolute_difference_as_percent_of_the_mean_size": 2.9, "mean_absolute_difference_in_changes_between_members_as_percent_of_their_mean_size": 3.5}, "rev-vdW-DF2 against r²SCAN+rVV10": {"on_each_member's_sign": {"agree": 2, "disagree": 0}, "on_each_pair's_order": {"agree": 1, "disagree": 0}, "mean_difference": -0.115, "mean_absolute_difference_as_percent_of_the_mean_size": 5.5, "mean_absolute_difference_in_changes_between_members_as_percent_of_their_mean_size": 16.7}, "RPBE against r²SCAN+rVV10": {"on_each_member's_sign": {"agree": 2, "disagree": 0}, "on_each_pair's_order": {"agree": 1, "disagree": 0}, "mean_difference": -0.36, "mean_absolute_difference_as_percent_of_the_mean_size": 17.1, "mean_absolute_difference_in_changes_between_members_as_percent_of_their_mean_size": 49.1}}}, {"quantity": "the reaction energy, in eV", "methods_and_checks": ["Plane-wave PAW DFT on slabs in VASP 6.6.1, with no zero-point terms. A learned potential proposed the structures, r²SCAN+rVV10 converged them, and any other method is a single point on those. This sort of step missed our check against measurements. Against 6 measured barriers to the desorption of H₂ from Si, Ge and diamond, and of HCl and HBr from Ge, with zero-point terms added and the lowest of our mechanisms for each, r²SCAN+rVV10 was off by 0.33 eV on average (15% of their mean size), and too high in 4. On the same structures the error was 0.34 eV (15%) in HSE06-D3(BJ), 0.43 eV (19%) in rev-vdW-DF2, 0.49 eV (21%) in RPBE. Of 8 differences over 0.3 eV between those cases, r²SCAN+rVV10 had the right sign in 8, and was off by 0.63 eV (39%) on average. Most of the references rest on desorption peaks with an assumed prefactor, and are uncertain by about 15%. The largest misses, on diamond, are each for one mechanism. These checks, and any counts of repeated searches, are from calculations in our DFT code, another code. On our DFT code's structures for 81 cases, VASP's barriers and energies differed from that code's by a mean 0.016 eV in r²SCAN+rVV10 (1.4% of their mean size), by 0.009 eV or less in HSE06-D3(BJ) and RPBE (under 1%), and by 0.031 eV in rev-vdW-DF2 (3%). In the 38 quickest of 64 cases that were repeated whole, r²SCAN+rVV10's values differed by a median 0.013 eV (1%). But three of those searches ended with another path or site, and had values up to fourfold, or 1.5 eV, apart. RPBE has no dispersion term, so can put a state that dispersion binds, as it does a large adsorbed molecule, far too high. The methods' agreement is therefore also counted without it."], "members": [{"member": "Cl* + H* → HCl(g), at two bonded surface atoms (Al–Cl and N–H)", "note": "Its own record lists a doubt.", "r²SCAN+rVV10": 2.67, "HSE06-D3(BJ)": 2.71, "rev-vdW-DF2": 2.46, "RPBE": 2.03}, {"member": "C₂H₅* + H* → C₂H₆(g), at two bonded surface atoms (Al–C₂H₅ and N–H)", "r²SCAN+rVV10": 0.7, "HSE06-D3(BJ)": 0.8, "rev-vdW-DF2": 0.62, "RPBE": 0.0}], "agreement": {"margin": 0.03, "all methods but RPBE": {"on_each_member's_sign": {"agree": 2, "disagree": 0}, "on_each_pair's_order": {"agree": 1, "disagree": 0}}, "all methods": {"on_each_member's_sign": {"agree": 1, "disagree": 0, "too_close_to_tell": 1}, "on_each_pair's_order": {"agree": 1, "disagree": 0}}, "HSE06-D3(BJ) against r²SCAN+rVV10": {"on_each_member's_sign": {"agree": 2, "disagree": 0}, "on_each_pair's_order": {"agree": 1, "disagree": 0}, "mean_difference": 0.07, "mean_absolute_difference_as_percent_of_the_mean_size": 4.2, "mean_absolute_difference_in_changes_between_members_as_percent_of_their_mean_size": 3.0}, "rev-vdW-DF2 against r²SCAN+rVV10": {"on_each_member's_sign": {"agree": 2, "disagree": 0}, "on_each_pair's_order": {"agree": 1, "disagree": 0}, "mean_difference": -0.145, "mean_absolute_difference_as_percent_of_the_mean_size": 8.6, "mean_absolute_difference_in_changes_between_members_as_percent_of_their_mean_size": 6.6}, "RPBE against r²SCAN+rVV10": {"on_each_member's_sign": {"agree": 1, "disagree": 0, "too_close_to_tell": 1}, "on_each_pair's_order": {"agree": 1, "disagree": 0}, "mean_difference": -0.67, "mean_absolute_difference_as_percent_of_the_mean_size": 39.8, "mean_absolute_difference_in_changes_between_members_as_percent_of_their_mean_size": 3.0}}}]}